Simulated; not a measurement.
{"material": "amorphous SiO₂/largely crystalline HfO₂ with an oxide layer of 75% Ca and 25% Ra", "family": "dipole layers between amorphous silica and largely crystalline hafnia", "design": {"dopant": "Ca", "codopant": "Ra", "share": 25}, "added_cations_1e14_per_cm2": {"Ca": 5.44, "Ra": 1.81}, "method": "Learned potentials made this structure. NEP89 quenched the two films, and PET-MAD relaxed them, and then, with every mass set to 25 u, melted the middle of the stack at 5000 K, held it at 3200 K for 4.5 ps, cooled it to 1400 K in 9 ps and then to 100 K, and relaxed it. r²SCAN at 500 eV (PAW, Γ point, dipole correction) then relaxed it for up to 12 steps, towards 0.12 eV/Å. Atoms tagged 0 stayed where the potentials put them, and those tagged 2 moved as one body. The undoped stacks' and crystalline oxides' values were calculated beforehand in the DFT code, with the same PAW files. A threshold shift is the vacuum step of a blank, which is the same stack with a layer of HfO₂, less this stack's.", "check_against_measurements": "This method missed its check: for six elements, differences between mean shifts were 0.32 V off, where 0.25 was allowed and predicting no change gives 0.44. That supports a large change's direction, and not its size. The other quantities are unchecked. No measured shift was compared for Ca. No measured shift was compared for Ra.", "limits": "There is no silicon channel, gate metal or fixed charge, and the layer was put at the interface by hand. The potentials have no explicit long-range electrostatics. PET-MAD's energies favour large dipoles more than r²SCAN's do, so it probably exaggerates differences between layers. The slab's free faces can set its gap. The melt's height is fixed by an assumed volume for each oxide, which the added thickness mostly repeats.", "note": "This is one small glass. Its step scatters from glass to glass by 0.6 to 1.2 V, depending on the layer, so only the mean of many is a prediction. A state's shares are as the DFT code divides it among the atoms, and another division would give other shares.", "zero_of_the_shifts": "The blank only adds HfO₂ to HfO₂, which should shift nothing, yet its vacuum step lies 0.26 ± 0.05 V from that of the stack with no layer, for an unknown cause. So the zero of these shifts is unsure by about that much, and those from the blank were mostly more negative than the measured ones.", "threshold_shift_of_all_cells_V": {"mean": -1.107, "standard_error": 0.083, "cells": 127, "mean_from_the_stack_with_no_layer": -0.846}, "r2SCAN": {"vacuum_step_hafnia_less_silica_eV": 0.206, "slab_gap_eV": 3.611, "highest_filled_state_shares": {"Si": 0.0, "O": 0.95, "Hf": 0.04, "Ca": 0.01, "Ra": 0.0}, "lowest_empty_state_shares": {"Si": 0.13, "O": 0.65, "Hf": 0.03, "Ca": 0.14, "Ra": 0.05}, "threshold_shift_V": -1.685, "largest_force_left_eV_per_angstrom": 0.173, "dopants": {"Ca": {"effective_coordination_number": 4.5, "oxygen_bond_angstrom": 2.296, "share_of_its_oxygens_on_Si": 0.52, "share_of_its_oxygens_on_Hf": 0.62}, "Ra": {"effective_coordination_number": 7.51, "oxygen_bond_angstrom": 2.895, "share_of_its_oxygens_on_Si": 0.12, "share_of_its_oxygens_on_Hf": 1.0}}, "Si_O_Si_bridges": 43, "oxygens_on_one_Si": 10, "O_O_bonds": 0}, "structure_from_the_learned_potentials": {"cell_angstrom": [10.5, 10.5, 29.0], "elements": "Si O Si O O O O O O Si O O Si O O O Si O O O Si O O O Si O O O O O Si O Si Si Si Si Si Si O O O O O Si Si O O O Si O O Si O Si Si O O Si O Si O O O O Si O O O O O Si O O Hf O O O O O O O O Hf Hf O Hf O O Hf O O O O O O O O O Hf Hf Hf Hf Hf Hf Hf O Hf O O O O O Hf Hf Hf Hf O O O Hf O O O Hf O O O Hf O O O O O Hf Hf O O O O Hf O Hf O O O Ca O Ca Ra Ca O O O O Ca Ca Ca O O Ra", "tags": "0010100110000100011111110000010100001110001101101101011001100100011011102112212211121121212121122212121112211112112122112222112222121221121212211111111111111111", "positions_angstrom": [[4.132, 8.754, 5.966], [2.688, 8.373, 5.264], [0.588, 1.579, 13.744], [7.721, 10.191, 6.327], [1.509, 8.508, 14.226], [3.812, 10.216, 6.573], [1.936, 1.716, 6.084], [3.924, 3.237, 10.091], [3.852, 6.973, 12.55], [5.612, 3.394, 6.677], [0.353, 2.418, 8.174], [10.269, 0.332, 6.68], [8.254, 7.881, 8.501], [9.335, 2.918, 10.335], [8.756, 3.938, 7.936], [3.432, 5.638, 8.384], [9.342, 2.672, 8.767], [10.024, 5.176, 11.452], [1.674, 5.592, 12.538], [6.304, 3.403, 11.09], [4.25, 7.994, 11.358], [5.7, 5.499, 9.819], [10.14, 1.931, 14.973], [1.368, 6.338, 10.015], [0.407, 1.832, 6.635], [3.043, 1.366, 8.353], [9.001, 9.326, 8.484], [4.945, 4.82, 6.254], [0.233, 7.231, 5.585], [9.267, 8.622, 13.984], [9.237, 6.753, 6.024], [3.458, 7.814, 9.973], [8.638, 3.799, 6.309], [2.546, 6.866, 9.009], [3.883, 5.871, 6.829], [1.753, 7.31, 6.111], [0.67, 6.341, 11.485], [6.907, 4.128, 12.432], [4.93, 0.8, 10.213], [9.83, 2.774, 5.808], [2.514, 5.866, 5.934], [5.71, 3.415, 8.282], [8.383, 3.559, 12.712], [3.09, 5.763, 13.315], [7.04, 8.724, 6.108], [6.18, 3.892, 13.835], [0.305, 7.843, 11.99], [8.46, 1.379, 8.289], [5.403, 3.876, 9.794], [0.457, 0.024, 13.121], [4.424, 7.41, 6.854], [0.201, 8.872, 13.342], [5.634, 8.903, 5.303], [6.667, 6.482, 10.661], [9.648, 3.612, 11.743], [9.16, 6.843, 7.647], [8.917, 5.226, 5.596], [3.518, 1.571, 9.863], [7.941, 7.138, 9.909], [3.354, 1.25, 6.785], [6.888, 8.104, 7.629], [0.264, 2.722, 12.514], [7.098, 3.296, 6.012], [4.581, 2.198, 6.273], [8.854, 0.055, 7.439], [2.367, 1.284, 10.88], [2.187, 1.846, 13.983], [1.863, 7.658, 7.731], [7.076, 5.729, 12.05], [4.159, 9.479, 11.979], [5.23, 0.308, 11.745], [8.114, 7.74, 5.361], [9.205, 1.632, 23.682], [0.262, 0.923, 18.024], [3.847, 8.82, 15.651], [6.396, 1.63, 23.732], [9.206, 5.135, 23.68], [2.736, 8.46, 20.12], [1.466, 3.381, 21.921], [3.961, 8.631, 23.683], [8.375, 6.704, 17.903], [3.912, 0.274, 17.467], [4.581, 2.697, 14.278], [0.0, 10.379, 23.309], [0.058, 1.978, 19.717], [5.596, 3.478, 19.838], [3.956, 1.637, 23.678], [7.837, 4.936, 20.07], [7.834, 1.632, 22.209], [5.142, 1.405, 19.605], [3.997, 6.88, 21.723], [5.712, 7.371, 17.898], [9.212, 8.633, 23.683], [5.395, 5.551, 19.696], [6.602, 0.279, 17.628], [3.953, 5.135, 23.684], [6.395, 5.13, 23.733], [3.991, 3.388, 21.723], [9.082, 3.309, 19.4], [5.25, 6.881, 23.309], [2.239, 7.55, 15.981], [2.585, 5.133, 22.207], [1.894, 3.344, 19.316], [3.804, 6.806, 19.499], [7.115, 6.806, 19.314], [6.716, 3.382, 21.92], [0.003, 6.882, 23.305], [3.967, 3.322, 16.035], [9.15, 2.581, 17.534], [7.685, 1.79, 20.092], [2.565, 1.613, 20.154], [9.242, 3.38, 21.726], [5.36, 9.191, 16.956], [4.9, 2.015, 17.345], [7.833, 5.132, 22.209], [6.674, 0.021, 19.587], [9.245, 10.38, 21.725], [1.147, 5.132, 23.73], [0.172, 4.5, 18.864], [3.316, 10.376, 19.422], [1.146, 1.63, 23.736], [6.402, 8.633, 23.735], [6.72, 10.381, 21.917], [5.246, 3.382, 23.307], [5.762, 1.615, 15.482], [7.652, 8.658, 20.033], [6.721, 6.883, 21.922], [5.253, 10.38, 23.307], [1.469, 10.382, 21.921], [3.996, 10.378, 21.726], [6.746, 8.816, 15.573], [9.246, 6.883, 21.723], [3.883, 3.423, 18.703], [2.588, 8.633, 22.209], [2.582, 1.632, 22.21], [3.061, 6.812, 17.668], [2.554, 5.297, 20.066], [1.472, 6.883, 21.915], [2.931, 6.028, 14.883], [10.496, 3.38, 23.309], [1.537, 10.017, 18.483], [7.838, 8.632, 22.21], [1.153, 8.63, 23.732], [5.075, 9.269, 19.262], [0.44, 7.187, 16.571], [3.031, 10.176, 13.9], [3.79, 4.337, 13.143], [2.371, 3.164, 11.878], [5.513, 5.438, 16.231], [8.957, 8.26, 16.278], [1.524, 2.467, 17.518], [9.444, 10.236, 17.165], [6.684, 10.39, 12.145], [6.372, 3.335, 18.015], [8.081, 1.181, 16.066], [7.144, 8.68, 13.359], [0.15, 3.804, 16.461], [5.845, 7.782, 11.159], [4.529, 1.304, 12.826], [0.214, 7.327, 19.246]]}, "structure_after_r2SCAN": {"cell_angstrom": [10.5, 10.5, 29.0], "elements": "Si O Si O O O O O O Si O O Si O O O Si O O O Si O O O Si O O O O O Si O Si Si Si Si Si Si O O O O O Si Si O O O Si O O Si O Si Si O O Si O Si O O O O Si O O O O O Si O O Hf O O O O O O O O Hf Hf O Hf O O Hf O O O O O O O O O Hf Hf Hf Hf Hf Hf Hf O Hf O O O O O Hf Hf Hf Hf O O O Hf O O O Hf O O O Hf O O O O O Hf Hf O O O O Hf O Hf O O O Ca O Ca Ra Ca O O O O Ca Ca Ca O O Ra", "tags": "0010100110000100011111110000010100001110001101101101011001100100011011102112212211121121212121122212121112211112112122112222112222121221121212211111111111111111", "positions_angstrom": [[4.132, 8.754, 5.966], [2.688, 8.373, 5.264], [0.505, 1.576, 13.764], [7.721, 10.191, 6.327], [1.365, 8.61, 14.173], [3.812, 10.216, 6.573], [1.936, 1.716, 6.084], [3.883, 3.287, 10.066], [3.784, 7.044, 12.436], [5.612, 3.394, 6.677], [0.353, 2.418, 8.174], [10.269, 0.332, 6.68], [8.254, 7.881, 8.501], [9.333, 2.918, 10.331], [8.756, 3.938, 7.936], [3.432, 5.638, 8.384], [9.342, 2.672, 8.767], [10.018, 5.192, 11.402], [1.595, 5.683, 12.619], [6.27, 3.457, 11.07], [4.221, 8.084, 11.294], [5.679, 5.542, 9.781], [10.13, 1.798, 15.066], [1.405, 6.354, 10.05], [0.407, 1.832, 6.635], [3.043, 1.366, 8.353], [9.001, 9.326, 8.484], [4.945, 4.82, 6.254], [0.233, 7.231, 5.585], [9.132, 8.69, 13.905], [9.237, 6.753, 6.024], [3.466, 7.886, 9.887], [8.638, 3.799, 6.309], [2.546, 6.866, 9.009], [3.883, 5.871, 6.829], [1.753, 7.31, 6.111], [0.64, 6.382, 11.498], [6.874, 4.2, 12.398], [4.902, 0.864, 10.192], [9.83, 2.774, 5.808], [2.514, 5.866, 5.934], [5.71, 3.415, 8.282], [8.342, 3.622, 12.668], [3.08, 5.839, 13.275], [7.04, 8.724, 6.108], [6.175, 4.009, 13.815], [0.21, 7.886, 11.934], [8.46, 1.379, 8.289], [5.366, 3.918, 9.781], [0.318, 0.082, 13.01], [4.424, 7.41, 6.854], [0.069, 8.948, 13.266], [5.634, 8.903, 5.303], [6.626, 6.539, 10.636], [9.628, 3.643, 11.735], [9.16, 6.843, 7.647], [8.917, 5.226, 5.596], [3.485, 1.624, 9.86], [7.932, 7.152, 9.902], [3.354, 1.25, 6.785], [6.888, 8.104, 7.629], [0.192, 2.766, 12.57], [7.098, 3.296, 6.012], [4.581, 2.198, 6.273], [8.854, 0.055, 7.439], [2.297, 1.323, 10.823], [2.103, 1.839, 13.958], [1.863, 7.658, 7.731], [7.025, 5.802, 12.027], [4.135, 9.555, 11.945], [5.167, 0.421, 11.743], [8.114, 7.74, 5.361], [9.067, 1.887, 23.556], [0.169, 1.327, 17.563], [3.634, 8.95, 15.636], [6.258, 1.884, 23.606], [9.068, 5.389, 23.554], [2.547, 8.752, 19.994], [1.328, 3.636, 21.794], [3.824, 8.885, 23.557], [8.027, 6.833, 17.7], [3.821, 0.507, 17.328], [4.576, 2.83, 14.238], [-0.138, 10.634, 23.183], [-0.069, 2.197, 19.375], [5.459, 3.721, 19.758], [3.818, 1.892, 23.552], [7.688, 5.161, 19.95], [7.696, 1.886, 22.083], [5.003, 1.623, 19.456], [3.859, 7.135, 21.597], [5.335, 7.476, 17.936], [9.074, 8.887, 23.557], [5.235, 5.749, 19.72], [6.536, 0.306, 17.515], [3.815, 5.389, 23.558], [6.257, 5.385, 23.607], [3.853, 3.642, 21.597], [8.924, 3.521, 19.244], [5.112, 7.136, 23.183], [2.081, 7.578, 15.871], [2.447, 5.387, 22.081], [1.757, 3.623, 19.184], [3.678, 7.088, 19.391], [6.918, 6.987, 19.249], [6.578, 3.636, 21.794], [-0.135, 7.136, 23.178], [3.978, 3.582, 15.905], [8.995, 3.022, 17.306], [7.54, 2.017, 19.961], [2.415, 1.884, 20.026], [9.104, 3.635, 21.6], [5.17, 9.317, 16.922], [4.75, 2.283, 17.278], [7.695, 5.386, 22.083], [6.528, 0.229, 19.475], [9.107, 10.634, 21.599], [1.009, 5.386, 23.604], [-0.016, 4.81, 18.875], [3.123, 10.654, 19.272], [1.008, 1.885, 23.61], [6.264, 8.887, 23.608], [6.582, 10.635, 21.791], [5.108, 3.636, 23.181], [5.66, 1.701, 15.423], [7.483, 8.853, 19.899], [6.583, 7.137, 21.796], [5.115, 10.634, 23.181], [1.332, 10.636, 21.795], [3.858, 10.633, 21.6], [6.522, 8.662, 15.546], [9.108, 7.137, 21.597], [3.771, 3.668, 18.602], [2.451, 8.887, 22.083], [2.444, 1.886, 22.084], [2.624, 7.169, 17.717], [2.426, 5.545, 19.955], [1.334, 7.138, 21.789], [3.026, 6.165, 14.834], [10.358, 3.635, 23.183], [1.412, 10.448, 18.195], [7.7, 8.886, 22.084], [1.015, 8.884, 23.606], [4.892, 9.499, 19.151], [0.242, 6.967, 16.254], [2.959, 10.237, 13.89], [3.779, 4.431, 13.007], [2.331, 3.113, 11.955], [5.829, 5.662, 16.152], [8.822, 8.437, 16.227], [1.412, 3.013, 17.31], [9.297, 10.48, 17.022], [6.617, 10.539, 12.184], [6.272, 3.526, 17.928], [7.925, 1.46, 16.023], [7.01, 8.784, 13.359], [-0.012, 4.632, 16.599], [5.82, 7.864, 11.089], [4.407, 1.441, 12.747], [0.112, 7.604, 19.213]]}, "run_times": ["melt and quench of 2 cells with the learned potential PET-MAD, 64 runs (160 atoms): 3,443 to 6,582 s each on 4 vCPUs (AMD EPYC, Intel Xeon).", "r²SCAN relaxation, 127 runs (160 atoms): 231 to 2,718 s each on 16 vCPUs (AMD EPYC, Intel Xeon).", "HSE06 single point, 4 runs (160 atoms): 812 to 946 s each on 16 vCPUs (Intel Xeon)."]}